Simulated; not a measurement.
{"formula": "Sr3AlSb3", "space_group": "Cmce", "property": "point defect", "of": {"defect": "Sb vacancy", "site": ["Sb", "16g", 0.1605, 0.2115, 0.6223]}, "method": {"name": "HSE06 supercell at one k-point, with the atoms held where r²SCAN+rVV10 left them after a search in PBEsol, and corrected for its size", "program": "VASP 6.6.1, with our DFT code for the band gap and the permittivities, and pydefect 0.10.1 for the correction", "known_error": "Seven anion vacancies' levels were 0.5 eV from measured ones on average."}, "notes": ["The remaining notes are on the crystal's structure and ground state.", "Without spin–orbit coupling, a narrow gap in r²SCAN+rVV10 of a compound of Sb, Te, Hg or Tl can be too wide as well as too narrow.", "With spin–orbit coupling a gap in r²SCAN+rVV10 is usually too narrow, so it needn't be nearer the real one than the gap without."], "caution": "Some of these results are doubtful; see the notes after them.", "values": {"host_band_gap_eV": 1.02, "stable_charges": [2, 1, 0], "further_charges_may_be_stable": true, "transition_levels": [{"charges": "+2/+1", "above_valence_band_eV": 0.19, "below_conduction_band_eV": 0.84}, {"charges": "+1/0", "above_valence_band_eV": null, "below_conduction_band_eV": null}]}, "structure": {"cell": {"a": 20.421, "b": 6.906, "c": 13.524}, "sites": [["Sr", "8f", 0, 0.1888, 0.1466], ["Sr", "16g", 0.1758, 0.1968, 0.8703], ["Al", "8d", 0.4138, 0, 0], ["Sb", "8f", 0, 0.2125, 0.3929], ["Sb", "16g", 0.1605, 0.2115, 0.6223]], "relaxed_in": "r²SCAN+rVV10", "starting_structure": "a calculated one from the Materials Project"}, "ground_state": {"method": "r²SCAN+rVV10", "program": "our DFT code", "energy_above_hull_meV_per_atom": 0, "magnetic_order": "none"}, "notes_on_the_results": {"notes": ["Charges from +3 to +1 were calculated, in a supercell of 56 atoms whose images lie 10.8 Å apart. There, at one k-point, VASP relaxed six defect structures with PBEsol, and then, with r²SCAN+rVV10, the best at each charge that the defect held. A relaxation stops, often at its first step in the second functional, once it is predicted to gain under 4 meV more in the first or 8 meV in the second, and that gain is counted. One that runs out of steps may have up to 50 meV left. The size correction (after Kumagai and Oba) uses a static permittivity of 15.0 to 16.7 by axis. Of two sites it is on the one that is lowest at a charge of +3, by 0.42 eV in PBEsol. Its other charges were started only there, and on another site its levels may differ.", "VASP then ran HSE06 on three of the defect's structures and on the perfect cell, with the atoms held. Those are the states that were stable in r²SCAN or might become so, and the hybrid hasn't tested any other charge. The valence-band top is the perfect cell's highest level, moved by r²SCAN's step from its k-point to the true top, and the gap of 1.0 eV is HSE06's by our DFT code. These values leave out spin–orbit coupling, which narrows the ground state's gap by 0.18 eV.", "As the Fermi level rises through the gap, the defect's charge goes from +2 to +1, then 0. (+2/+1) lies 0.19 eV above the valence-band top and 0.84 eV below the conduction-band bottom. (+1/0) isn't settled: at a charge of 0, its electron might trap itself in so polar a crystal, and no distortion that would trap it was calculated. It isn't known whether the defect can turn negative.", "Counting from the valence-band top, the study from r²SCAN+rVV10's energies, in the same gap, has (+2/+1) at 0.14 eV; (+1/0) not settled.", "At a charge of +2, with one unpaired electron and 70% of the atoms' spin on one Al and three Sb, its nearest Al (at first 2.68 Å away) moves by under 0.05 Å on average. At a charge of +1, its nearest Al (at first 2.68 Å away) moves about 0.35 Å inwards.", "So near the valence-band top, and at so high a charge, (+2/+1) may not lie in the gap at all, given the error of the correction for the cell's size.", "The remaining notes are on the crystal's structure and ground state.", "The ground state's band edges weren't searched for again with spin–orbit coupling, so its gap with that may be too wide."]}, "run_times": {"this_property": ["Our DFT code, r²SCAN single point (28 atoms, 12 k-points): 20 s on 4 vCPUs (Intel Xeon).", "Our DFT code, r²SCAN single point (28 atoms, 48 k-points): 72 s on 16 vCPUs (Intel Xeon).", "Our DFT code, r²SCAN single point with band energies, 3 runs (28 atoms): from 20 s (45 k-points, bands at 4 k-points) to 64 s (45 k-points, bands at 49 k-points) on 16 vCPUs (Intel Xeon), summing to 1.9 min.", "Our DFT code, HSE06 single point (28 atoms, 6 k-points): 78 s on 32 vCPUs (Intel Xeon).", "Our DFT code, r²SCAN DFPT Γ-point phonons, permittivity and Born charges with their ground state (28 atoms, 45 k-points, 128-point k-mesh for the field's response in a reduced basis): 33 min on 32 vCPUs (Intel Xeon).", "pydefect, finite-size charge corrections, 12 runs: 2 to 3 s each on 4 vCPUs, summing to 30 s.", "Its runs, timed or not, include those on the perfect crystal, and the semilocal search for the defect's structures."]}}